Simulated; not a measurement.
{"formula": "Li2In2SiS6", "space_group": "Cc", "property": "an insulator's quasiparticle gap, as photoemission measures it", "method": {"name": "G₀W₀, starting from the crystal as relaxed in r²SCAN", "program": "dft", "settings": {"start": "PBE"}, "as_run": ["G₀W₀ from PBE, by the DFT code, on the structure that r²SCAN relaxed in the DFT code, with the screening's full dependence on frequency and without spin–orbit coupling or phonons."], "by_quantity": ["band gap, least direct gap: G₀W₀ from PBE"], "in_general": "One step of many-body perturbation theory corrects a starting functional's band edges for screened exchange and correlation. Excitons, phonons and spin–orbit coupling, which usually lower absorption edges, are left out. Started from r²SCAN it averaged 0.1 eV above 24 simple solids' measured gaps, and started from HSE06 0.3, scattering by 0.2. From r²SCAN, shallow filled d levels left gaps too narrow, by 1.4 eV in CuCl and 0.5 in ZnO, probably partly because our basis is incomplete. The DFT code calculates the quasiparticle levels. Our own scripts extrapolate them in plane waves and k-points, interpolate the corrections onto the crystal's denser bands, and for heavy atoms may estimate spin–orbit coupling from its effect in r²SCAN.", "caveats": ["One step of GW depends on its start. From PBE it usually leaves gaps too narrow, most with shallow filled d levels, or where it more than doubles PBE's gap."]}, "notes": ["G₀W₀ from PBE, by the DFT code, on the structure that r²SCAN relaxed in the DFT code, with the screening's full dependence on frequency and without spin–orbit coupling or phonons."], "structure": {"cell": {"a": 12.17, "b": 7.077, "c": 12.15, "beta": 110.04}, "sites": [["Li", "4a", 0, 0.101, 0], ["Li", "4a", 0.2082, 0.2937, 0.6599], ["In", "4a", 0.0218, 0.4022, 0.3093], ["In", "4a", 0.344, 0.0694, 0.0046], ["Si", "4a", 0.2741, 0.2322, 0.2483], ["S", "4a", 0.0159, 0.2545, 0.4916], ["S", "4a", 0.2007, 0.2563, 0.0638], ["S", "4a", 0.2065, 0.0142, 0.7998], ["S", "4a", 0.2259, 0.4768, 0.3226], ["S", "4a", 0.3953, 0.2293, 0.6189], ["S", "4a", 0.4587, 0.2428, 0.3046]], "relaxed_in": "r²SCAN", "starting_structure": "a measured one from the Crystallography Open Database"}, "values": {"band_gap_by_G₀W₀_from_PBE_in_eV": 3.62, "least_direct_gap_by_G₀W₀_from_PBE_in_eV": 3.62, "excess_of_the_least_direct_gap_over_the_band_gap_by_G₀W₀_from_PBE_in_eV": 0}, "notes_on_the_results": {"notes": ["Band gap by G₀W₀: 3.62 eV, direct, at Γ.", "In PBE, G₀W₀'s two edge states lie 2.21 eV apart. With bare exact exchange in place of PBE's exchange and correlation they would lie 9.2 eV apart, so screening takes back 5.6 eV. The quasiparticles' weights Z are 0.76 at the top and 0.80 at the bottom.", "Convergence: 15 k-points, with the screening and the empty bands cut off at 100 eV, give an unconverged 3.47 eV. Extrapolating the mesh, from 4 and 15 points, changes that by +0.03 eV. Extrapolating the basis, by runs with harder PAW files and cutoffs of up to 260 eV on a coarser mesh, and by a remainder that is fitted to higher cutoffs in small cells, changes it by +0.11 eV. The numerical error is about ±0.06 eV, mostly from the basis.", "Spin–orbit coupling changes r²SCAN's gap by under 0.02 eV."], "on_the_method": {"caveats": ["The numerical error is about ±0.06 eV, mostly from the basis."], "uncertainty_of_the_calculation": {"band gap": "0.06 eV"}}}, "run_times": {"this_calculation": ["G₀W₀@PBE quasiparticle energies with their ground state, 2 runs (22 atoms, 1,188 bands, 100 eV screening cutoff): 7.0 min (3 k-points) and 7.8 min (4 k-points) on 4 vCPUs (Intel Xeon).", "G₀W₀@PBE quasiparticle energies with their ground state, 3 runs (22 atoms): from 2.6 min (3 k-points, 1,289 bands, 105 eV screening cutoff) to 18 min (15 k-points, 1,188 bands, 100 eV screening cutoff) on 16 vCPUs, summing to 30 min.", "G₀W₀@PBE quasiparticle energies with their ground state (22 atoms, 3 k-points, 4,768 bands, 260 eV screening cutoff): 26 min on 60 vCPUs (AMD EPYC).", "r²SCAN single point with band energies (22 atoms, 24 k-points, bands at 6 k-points): 17 s on 4 vCPUs (AMD EPYC).", "r²SCAN+SOC single point with band energies (22 atoms, 24 k-points, with a search for the band edges over many further k-points): 62 s on 16 vCPUs (AMD EPYC).", "Together these used 35 vCPU-hours."]}}